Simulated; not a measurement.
{"formula": "NaSm2CuS4", "space_group": "Cmcm", "property": "effective masses", "method": {"name": "r²SCAN without spin–orbit coupling or phonons, as the bare bands' conductivity masses, averaged over each edge's carriers at 300 K", "program": "Our DFT code and BoltzTraP2 26.3.1"}, "notes": ["A carrier's mass is the harmonic mean over directions.", "The distance to the next band is the least at one k-point, among the states within 0.1 eV of the edge.", "Real 4f levels, which are left out, can lie within the gap, and then take the place of a band edge.", "Coordinates of k are in the reciprocal axes of the conventional cell.", "The remaining notes are on the crystal's structure and ground state.", "Sm is calculated as trivalent, with its 4f electrons held in the core, so their moment and levels are left out. Its PAW file is pslibrary's, regenerated with an added f projector that was set by agreement with VASP.", "Sm's empty 4f level may really lie below the conduction band, and narrow the gap.", "r²SCAN puts Cu's and Ag's filled d levels too high, so such a compound's gap is typically 0.6 to 1.1 eV too narrow, and can close."], "caution": "Some of these results are doubtful; see the notes after them.", "values": {"electron_mass_mₑ": 0.66, "electron_masses_by_direction_mₑ": {"along a": 0.31, "along b": 0.94, "along c": 4.0}, "electron_density_of_states_mass_mₑ": 1.1, "effective_density_of_conduction_states_at_300_K_per_cm3": 2.8e+19, "conduction_bottom_at": "zone-boundary point k = (0, 1, 0)", "distance_to_the_next_conduction_band_eV": 0.0, "hole_mass_mₑ": 1.0, "hole_masses_by_direction_mₑ": {"along a": 0.44, "along c": 1.7, "along b": 11}, "hole_density_of_states_mass_mₑ": 1.7, "effective_density_of_valence_states_at_300_K_per_cm3": 5.6e+19, "valence_top_at": "Γ", "distance_to_the_next_valence_band_eV": 0.04}, "structure": {"cell": {"a": 3.971, "b": 13.261, "c": 13.83}, "sites": [["Na", "4c", 0, 0.1101, 0.25], ["Sm", "8f", 0, 0.3651, 0.0652], ["Cu", "4c", 0, 0.8414, 0.25], ["S", "4a", 0, 0, 0], ["S", "4c", 0, 0.4415, 0.25], ["S", "8f", 0, 0.2689, 0.6186]], "relaxed_in": "r²SCAN", "starting_structure": "a calculated one from the Alexandria database"}, "ground_state": {"method": "r²SCAN", "program": "our DFT code", "energy_above_hull_meV_per_atom": 19, "magnetic_order_without_4f_moments": "none"}, "notes_on_the_results": {"notes": ["The gap of these bands, 1.08 eV, is well under HSE06's, 1.80, so their edges may be other states than the real ones, or have other shapes."], "on_the_method": {"known_error": "These bands' gap is far from HSE06's, which our tests don't cover, and a light band's mass can then be off by a factor of two or more."}}, "run_times": {"this_property": ["Our DFT code, r²SCAN single point with band energies, 6 runs (16 atoms, 24 k-points): from 12 s (bands at 48 k-points) to 40 s (bands at 320 k-points) on 16 vCPUs (Intel Xeon), summing to 2.5 min.", "BoltzTraP2, band interpolation and Boltzmann transport (16 atoms, 6 bands, 491 irreducible k-points): 19 s on 4 vCPUs (AMD EPYC).", "Together these used 41 vCPU-minutes."]}}